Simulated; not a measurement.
{"formula": "RuGa", "space_group": "Pm-3m", "property": "relaxed structure and ground state", "method": {"name": "r²SCAN", "program": "ABINIT 10.8.3", "in_general": "The crystal is relaxed with density functional theory in ABINIT, a plane-wave PAW code, using r²SCAN, a meta-GGA functional, with spin. DFT starts from a learned potential's guess (PET-MAD or PET-OMat) where that lies near the starting structure, and from the starting structure too where the guess goes far. A few collinear magnetic orders are tried wherever a moment survives, and the relaxation keeps the starting symmetry unless such an order lowers it. All this is at 0 K, for perfectly ordered crystals, without zero-point energy, spin–orbit coupling, a Hubbard U or long-range dispersion forces. ABINIT's PAW files are the JTH set, which was made with PBE."}, "structure": {"cell": {"a": 3.002}, "sites": [["Ru", "1a", 0, 0, 0], ["Ga", "1b", 0.5, 0.5, 0.5]], "relaxed_in": "r²SCAN", "starting_structure": "a measured one from the Crystallography Open Database", "before_relaxation": {"space_group": "Pm-3m", "cell": {"a": 3.01}, "sites": [["Ru", "1a", 0, 0, 0], ["Ga", "1b", 0.5, 0.5, 0.5]]}}, "values": {"volume_Å3_per_atom": 13.53, "density_g_per_cm3": 10.48, "formation_energy_eV_per_atom": -0.33, "band_gap_eV": 0.0, "magnetic_order": "none"}, "measured": ["Measured at an unlisted temperature: a = 3.010 Å (Monatshefte für Chemie 94, 838, 1963; COD 1523920). The relaxed volume is 0.8% smaller."], "notes_on_the_results": {"notes": ["Relaxed RuGa: space group Pm-3m, 2 atoms in the primitive cell, 13.53 Å³ per atom, 10.48 g/cm³", "Neighbours: Ru has 8 Ga at 2.60 Å and 6 Ru at 3.00 Å. Ga has 8 Ru at 2.60 Å and 6 Ga at 3.00 Å.", "Formation energy: −0.330 eV per atom, from hcp Ru (space group P6_3/mmc) and α-Ga (space group Cmce).", "Magnetism: no moments.", "No state is clearly lower than this one, of those found from two collinear starts. On the structure relaxed from parallel spins, rougher runs with fewer k-points give the states these energies in meV per Ru: parallel (0.2 μB on Ru), −1.2; no moments, 0. With each relaxed and with the full k-points, this state lies 0.1 meV per Ru above parallel spins. That is within these runs' error, and here the simpler state is shown.", "Band gap (r²SCAN): none, so it is a metal. The density of states at the Fermi level, averaged over about 0.1 eV, is 0.88 per eV per atom."]}, "run_times": {"this_calculation": ["ABINIT, r²SCAN single point, 3 runs (2 atoms, light settings): from 30 s (256 k-points, spin-polarised) to 89 s (1,458 k-points, spin-polarised) on 16 vCPUs (AMD EPYC), summing to 2.6 min.", "The learned potential PET-OMat, finite-difference Hessian to precondition DFT's relaxation, 4 runs (2 atoms): 9 to 11 s each on 4 vCPUs (AMD EPYC), summing to 39 s.", "ABINIT, r²SCAN relaxation, 4 runs (2 atoms, 2 steps): from 74 s (4,000 k-points) to 2.1 min (4,000 k-points, spin-polarised) on 16 vCPUs (AMD EPYC), summing to 6.8 min.", "ABINIT, r²SCAN single point with band energies (2 atoms, 1,458 k-points, bands at 146 k-points): 32 s on 16 vCPUs (AMD EPYC).", "Together these used 2.7 vCPU-hours."]}}